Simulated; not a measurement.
{"formula": "HgIn4Te3", "space_group": "P2/c", "property": "plasma frequency and Fermi velocity", "method": {"name": "r²SCAN+rVV10", "program": "The DFT code and BoltzTraP2 26.3.1", "known_error": "In our tests on 28 metals, its plasma frequencies missed the measured ones by 13% in the median and were mostly too high, most of all in the magnets Fe and FeSn, at 1.7 and 2.6 times the measured."}, "notes": ["BoltzTraP2 interpolated the bands from 2652 irreducible k-points. The sums over the Fermi surface are at 300 K, without spin–orbit coupling. The plasma frequency is Drude's, unscreened. All electrons are taken to have one mean free path λ, which isn't calculated. Correlations that make electrons heavier are left out."], "values": {"plasma_frequency_eV": 2.73, "rms_fermi_velocity_1e5_m_per_s": 5.17, "resistivity_times_mean_free_path_1e-16_ohm_m2": 36.7, "lowest_plasma_frequency_eV": 2.6, "highest_plasma_frequency_eV": 2.88, "resistivity_times_mean_free_path_along_best_axis_1e-16_ohm_m2": 34.0, "resistivity_times_mean_free_path_along_worst_axis_1e-16_ohm_m2": 39.2}, "structure": {"cell": {"a": 7.596, "b": 8.728, "c": 7.469, "beta": 109.14}, "sites": [["Hg", "2e", 0, 0.1294, 0.25], ["In", "4g", 0.2427, 0.1171, 0.9996], ["In", "4g", 0.2439, 0.3726, 0.4943], ["Te", "2e", 0, 0.6278, 0.25], ["Te", "2f", 0.5, 0.374, 0.25], ["Te", "2f", 0.5, 0.8676, 0.25]], "relaxed_in": "r²SCAN+rVV10", "starting_structure": "a calculated one from the Alexandria database"}, "ground_state": {"method": "r²SCAN+rVV10", "program": "dft", "energy_above_hull_meV_per_atom": 42, "magnetic_order": "none"}, "notes_on_the_results": {"notes": ["The plasma frequency is 2.88 eV at 2° from a, 2.69 along b and 2.60 at 2° from the normal to the ab plane, with a root mean square of 2.73.", "The resistivity times λ is 34.0 × 10⁻¹⁶ Ω m² normal to the bc plane, 37.2 along b and 39.2 along c, with a harmonic mean of 36.7."]}, "run_times": {"this_property": ["r²SCAN+rVV10 single point with band energies, 10 runs (16 atoms, 120 k-points): from 16 s (bands at 55 k-points) to 2.4 min (bands at 1,326 k-points) on 16 vCPUs (AMD EPYC), summing to 10 min.", "BoltzTraP2, band interpolation and Boltzmann transport, 5 runs (16 atoms, 7 bands): from 2 s (55 irreducible k-points) to 28 s (2,652 irreducible k-points) on 4 vCPUs, summing to 43 s.", "Together these used 2.8 vCPU-hours."]}}